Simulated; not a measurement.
{"formula": "CdZn4Se4S", "space_group": "Imm2", "property": "point defect", "of": {"defect": "Se vacancy", "site": ["Se", "4d", 0, 0.3016, 0.2743]}, "method": {"name": "r²SCAN supercell at one k-point, searched from several starting structures in PBEsol, corrected for its size, and set against HSE06's band edges", "program": "VASP 6.6.1, with our DFT code for the band edges and the permittivity, and pydefect 0.10.1 for the correction", "known_error": "Seven anion vacancies' levels were 0.6 eV from measured ones on average; formation energies were 0.5 eV off for Schottky and Frenkel pairs, nearly all in halides, and a like calculation of neutral oxygen vacancies was 0.8 eV off."}, "notes": ["The remaining notes are on the crystal's structure and ground state.", "The gap in r²SCAN is typically 20 to 30% too narrow, by our tests."], "caution": "Some of these results are doubtful; see the notes after them.", "structure": {"cell": {"a": 4.03, "b": 20.11, "c": 5.722}, "sites": [["Cd", "2a", 0, 0, 0], ["Zn", "4d", 0, 0.203, 0.0213], ["Zn", "4d", 0, 0.4007, 0.0198], ["Se", "4d", 0, 0.105, 0.2758], ["Se", "4d", 0, 0.3016, 0.2743], ["S", "2b", 0, 0.5, 0.2309]], "relaxed_in": "r²SCAN", "starting_structure": "a calculated one from the Materials Project"}, "values": {"host_band_gap_eV": 2.3, "stable_charges": [2, 0], "further_charges_may_be_stable": true, "transition_levels": [{"charges": "+2/0", "above_valence_band_eV": 1.46, "below_conduction_band_eV": 0.84}], "formation_energy_with_fermi_level_at_valence_band_top_eV": {"+2": -0.53, "+1": 1.38, "0": 2.39}, "formation_energy_with_fermi_level_in_mid_gap_eV": 1.77, "growth_for_these_energies": {"favours_the_defect": "most", "chemical_potentials_from_elements_at_0_K_eV": {"Se": -1.53}, "in_equilibrium_with": ["the phases into which the crystal would decompose, in its place", "elemental Cd", "solid CdSe from the Materials Project"]}, "opposite_growth": {"chemical_potentials_from_elements_at_0_K_eV": {"Se": 0.0}, "in_equilibrium_with": ["the phases into which the crystal would decompose, in its place", "elemental Se"], "adds_to_formation_energy_eV": 1.53}, "capture_of_a_carrier": {"charge_before": 1, "captures": "electron", "zero_phonon_line_eV": 1.29, "relaxation_energy_eV": 1.19, "mean_phonon_energy_meV": 10, "huang_rhys_factor": 120.6, "classical_barrier_to_nonradiative_capture_eV": 0.0, "emission_peak_if_radiative_eV": null, "emission_width_at_300_K_eV": null}}, "ground_state": {"method": "r²SCAN", "program": "our DFT code", "energy_above_hull_meV_per_atom": 13, "magnetic_order": "none"}, "notes_on_the_results": {"notes": ["Charges from +2 to 0 were calculated, in a supercell of 50 atoms whose images lie 9.9 Å apart. There, at one mean-value k-point, away from Γ, VASP relaxed eight defect structures with PBEsol, and then, with r²SCAN, the best at each charge that the defect held. A relaxation stops, often at its first step in the second functional, once it is predicted to gain under 4 meV more in the first or 8 meV in the second, and that gain is counted. One that runs out of steps may have up to 50 meV left. The size correction (after Kumagai and Oba) uses a static permittivity of 9.5. Of two sites it is on the one that is lowest at a charge of +2, by 0.02 eV in PBEsol. Its other charges were started only there, and on another site its levels may differ.", "Aligned by the mean electrostatic potential, HSE06's valence-band top lies 0.34 eV below r²SCAN's, and its conduction-band bottom 0.21 eV above r²SCAN's, whose gap is 1.75 eV with the supercell's settings. Unless it is said below, a deep level stays put while those edges move, so its depth changes by that edge's shift.", "The level (+2/0) takes more than one electron at once (negative U), and there the charge +1 lies 0.45 eV higher.", "At a charge of +2, its 4 nearest Zn (at first 2.46 Å away) move about 0.6 Å outwards. At a charge of 0, its 4 nearest Zn (at first 2.46 Å away) move by up to 0.5 Å outwards and 0.7 Å inwards.", "These energies put the crystal 13 meV per atom above its competing phases of other formulas, which is within the functional's error, so it is taken as level with them, which narrows the chemical potentials' range or fixes them.", "At a charge of +1 the defect can capture an electron from the conduction-band bottom, which frees 1.29 eV. The atoms then move, by 8.6 amu^½ Å in mass-weighted distance, and give 1.19 eV to phonons, so the emission peaks at 0.10 eV. Of that relaxation, 0.10 eV is the correction for the cell's size, mostly for the ions' polarisation beyond it. The motion and its forces are only those within the cell. By the forces that set off that motion, the phonons' mean energy is 10 meV, and so the Huang–Rhys factor is 121. That makes the band 0.26 eV wide at half its height in the cold, and 0.59 eV at 300 K. The two states' parabolas cross 0.00 eV up, which is the classical barrier to capture without light. Any error in HSE06's gap passes into these energies. This capture is at the level (+1/0), 1.01 eV above the valence-band top and 1.29 eV below the conduction-band bottom. That isn't among the levels above, since the state at a charge of +1 misses being stable by 0.45 eV where it comes nearest. In that state, with one unpaired electron and 42% of the atoms' spin on two Zn, its 4 nearest Zn (at first 2.46 Å away) move by up to 0.5 Å outwards and 0.1 Å inwards. Stiff modes rule the phonons' mean energy, so the Huang–Rhys factor is a lower bound. By these energies so much of what the capture frees goes to phonons that it would hardly give light, so its peak and width are only for information. In our tests in GaN, this method's emission peaks were 0.15 to 0.9 eV too low.", "No run was made at a negative charge, since the search stops where PBEsol shows no level of the defect's own for more electrons, so such a state isn't ruled out.", "With the Fermi level at the conduction-band bottom, S on Se's site and a distant vacancy of S together cost 1.1 eV less, so there this vacancy may turn into such a pair. A separate search, for the crystal's doping limits, found this defect lower, with a formation energy at the valence-band top of 4.41 eV at a charge of −1 and 6.69 eV at −2, though perhaps on another site. So a stable charge or a level may be missing or wrong here.", "With the Fermi level less than 0.26 eV above the valence-band top its energy is below zero, so it would form until it had pushed the Fermi level back."]}, "run_times": {"this_property": ["Our DFT code, r²SCAN single point (10 atoms, 40 k-points): 6 s on 4 vCPUs (AMD EPYC 9R45).", "Our DFT code, HSE06 single point (10 atoms, 48 k-points): 54 s on 16 vCPUs (Intel Xeon).", "Our DFT code, r²SCAN single point with band energies (10 atoms, 100 k-points, bands at 4 k-points): 33 s on 4 vCPUs (Intel Xeon Platinum 8259CL).", "Our DFT code, r²SCAN DFPT Γ-point phonons, permittivity and Born charges with their ground state (10 atoms, 60 k-points, 405-point k-mesh for the density and further k-points of its own for the field's response): 6.5 min on 4 vCPUs (Intel Xeon 6975P-C).", "pydefect, finite-size charge corrections, 8 runs: 2 to 3 s each on 4 vCPUs (AMD EPYC), summing to 20 s.", "Its runs, timed or not, include those on the perfect crystal, and any on an element, but not those behind its hull of competing phases."]}}